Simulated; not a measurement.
{"film": "amorphous In–Ga–Zn oxide (In:Ga:Zn = 2:1:2)", "defect": "one H in an oxygen vacancy", "series": "Single H atoms in oxygen vacancies in amorphous In–Ga–Zn oxide (In:Ga:Zn = 2:1:2), from site to site", "method": "Plane-wave PAW DFT in our DFT code, at the one k-point (¼, ¼, ¼) and at the film's own fixed lattice. r²SCAN found the structures, with the middle of a smooth cutoff at 330 eV in the searches and then at 540 eV. HSE06, DD-PBE0 and HISS are single points at those structures, at 510 eV. DD-PBE0 has 1/ε∞ = 0.265 of exact exchange, by the film's calculated ε∞, and HISS is a double range-separated hybrid. An even number of electrons was relaxed without spin, and then tested for a lower magnetic state in r²SCAN, but in the hybrids only at saddles with a narrow gap. \"HSE06, relaxed\" is no single point, but has each structure converged again in HSE06. At each charge DFT relaxed starting structures about the site, and for a full shell that stayed there a learned potential proposed more. The lowest form at the site was taken, which needn't be the lowest in the cell. Where hops were searched, it then settled, step by step, into any lower minimum that it reaches with its electrons kept, either over less than 0.2 eV or, if that minimum is no hop away, by a way no higher than its lowest hop. Values are for the settled form unless they say otherwise. Only forms with the H on metal were searched, and a hydroxyl beside trapped electrons may lie lower. Further electrons count as the defect's if a metal within 4.2 Å of the H has a good share of them, so their trap may be a new bond beside it. Some starts at −1 moved metals or an O by 1 to 3 Å to make room for one, and how fast such a form arises is unknown. The learned potential followed up only the first round of those starts, and only where that gave a new or lower form. A formation energy has the Fermi level at the conduction edge, counts O from ½O₂ and H from ½H₂ at rest, and has Kumagai and Oba's correction for a charge's images. A level (q/q′) is the Fermi level at which those charges tie. Levels are counted from the same method's conduction edge in the perfect cell, with its atoms at rest, so a negative one is in the gap and a positive one in the band. That edge is at Γ, from a 2×2×2 mesh. Electrons that spread over more than a quarter of the atoms are the band's, and give no value. Atoms' shares and charges, lengths and harmonic wavenumbers are r²SCAN's. A free energy adds the ideal gas and three modes for each atom that comes or goes, and no other change in the film's vibrations or edges. To see whether the glass itself had relaxed, each full shell's form was undone, with any missing O put back in the best of up to 25 holes. A form one hop away wasn't, and may include such a gain. It's the end of one of the lowest few hops, and others may end lower. In, Ga and Zn count as bonded to O within 2.65, 2.35 and 2.5 Å, and to H within 2.45, 2.2 and 2.25. A bond to O is broken or made if it passes that by 0.15 Å on both sides. Coordinates are in Å from the O, the vacant site, the H or the middle of two H.", "film's_making": "The film is modelled by 7 cubic, periodic and stoichiometric cells of 161 atoms, with no surface and no hydrogen of their own. A learned potential cooled each from a melt, at 10 K/ps from 1,900 to 700 K, at no pressure. 1 more of this film's cells was dropped for beginning to crystallise. r²SCAN relaxed the cells to zero pressure, though a cube keeps a shear stress of about 1 GPa, and aged them: it put a vacancy (neutral, and +2) or a proton at each O, or a hydride beside each metal atom, relaxed, undid that and relaxed again, and kept any form that was over 0.04 eV lower with no O–O or metal–metal bond. A wider search can still find lower ones. A sputtered or ALD film isn't made so, and its structure may differ.", "known_errors": "At 34 sites r²SCAN's search was repeated with twice the effort and another seed. Of their 60 forms, 49 kept their energy within 0.05 eV. Seven came out lower, by up to 0.4 eV (about 30% of r²SCAN's gap), and four higher, by up to 0.75. Forms in five compositions were relaxed again in cells eight times as large, in r²SCAN at the lower cutoff and with no new search. Some bare vacancies then gave their electrons to the band, and fell by 0.4 to 1.5 eV (30% of r²SCAN's gap or more), so the small cell can hold forms that a film wouldn't. They were all three neutral ones whose filled level lay within 0.3 eV of the conduction edge, three of 13 from there to 0.7, and seven of nine at +1 within 0.6, but none of 13 deeper forms. With electrons kept at the defect, 39 levels moved by 0.05 eV (root mean square; 4% of that gap), and 81 formation energies by 0.06, but 20 others, in which more than five atoms move over 0.5 Å, by 0.18 (15%). At the same structures, 16 r²SCAN levels differed in VASP by 0.04 eV, and 40 formation energies by 0.07 (root mean squares; 3 and 5% of the gap). From each method's conduction edge, 29 levels lay on average 0.57 eV higher in r²SCAN than in the RPA with G₀W₀'s edge, and 0.40 higher in HSE06 (19 and 14% of G₀W₀'s gap). DD-PBE0's and HISS's differed from the RPA's by 2 and 5% of it (root mean squares), though their gaps are 17% wider. Those tests were made before starts that rearrange the film were added at −1. With about twice the starts, that form's energy then stayed within 0.05 eV at 11 of 16 sites, fell at two, by up to 0.7 eV (about half of r²SCAN's gap), and rose at three, by up to 0.5. In cells eight times as large, 20 forms with two electrons trapped beside one H were relaxed again too. Five of the nine whose filled level lay over r²SCAN's conduction edge or within 0.3 eV of it gave them to the band, but none of 11 deeper ones. With their electrons kept, their levels moved by 0.05 eV (root mean square; 3% of r²SCAN's gap). ", "lab_check": "We found no measured thermodynamic level or formation energy of this defect in an amorphous film, so those and their trends with composition are unchecked. In crystalline ZnO, r²SCAN makes H on an O site a shallow donor, as is observed. Five of hydrogen's harmonic wavenumbers in crystalline ZnO and In₂O₃ were 5.3% from measured ones in r²SCAN (root mean square, with the stretches' anharmonicity taken out), which just misses our bar of 5%. This defect's two were 8% low and 5% high. HSE06's gap of amorphous InGaZnO₄ is 21% under measured ones, and DD-PBE0's and HISS's are 8 to 9% over.", "cell": {"atoms": "In28 Ga14 Zn28 O91", "side_Å": 12.74, "film's_density_g/cm³": 6.03}, "site": "cell 1, site 93 (In3Zn), an O that was chosen at random, apart from its cell's others", "that_O_in_the_perfect_film": {"its_metals_(and_how_many_O_each_has)": "Zn at 1.96 Å (4 O), In at 2.10 Å (5 O), In at 2.18 Å (6 O), In at 2.33 Å (5 O)", "Bader_charge_e": -1.3, "electron's_potential_energy_over_the_mean_at_O_eV": 0.31, "atoms_within_3.5_Å_xyz": "O 0.00 0.00 0.00; Zn -0.95 0.39 1.67; In 1.83 -0.51 0.90; In -0.26 -0.77 -2.02; In -0.53 2.15 -0.72; O -1.82 0.75 -1.73; O -0.48 2.32 1.39; O 1.23 0.56 -2.64; O 2.46 1.57 0.62; O 1.15 -2.48 1.23; O -2.85 0.40 1.18; In -3.06 -0.75 -0.51; O 3.06 -0.97 -0.65; O 0.74 -2.64 -1.96; Zn 1.38 2.31 2.09; O 1.73 -0.06 2.97; O -2.05 -2.06 -1.88"}, "cell's_gap_eV": {"r²SCAN": 1.28, "HSE06": 2.4, "DD-PBE0": 3.24, "HISS": 3.3, "HSE06, relaxed": 2.45}, "calculated_static_permittivity_in_the_correction": 13.2, "charges": [{"charge": "+1", "starting_structures": "25", "hydrogen_is": "H on metal", "hydrogen": [{"nearest_O_Å": 2.681, "its_metals": "Zn at 1.69 Å (3 O), In at 1.95 Å (4 O)", "Bader_charge_e": -0.47}], "from_the_chosen_site_Å": 0.53, "film's_change": {"furthest_move": "Zn by 1.03 Å", "move_over_0.5_Å": "1 Zn", "bonds_broken": "1 Zn–O", "bonds_made": "1 Zn–O"}, "atoms_within_3.5_Å_xyz": "H 0.00 0.00 0.00; Zn -0.88 0.69 1.27; In 1.82 -0.17 0.67; In -0.28 -0.49 -2.53; O 1.21 -2.15 1.04; O -0.44 2.56 0.89; O -1.62 1.10 -1.93; O -2.78 0.76 0.85; In -0.59 2.79 -1.17; O 2.42 1.91 0.32; O -1.08 -0.28 2.94; O 2.95 -0.61 -0.96; O 0.61 -2.30 -2.09; In -3.08 -0.39 -0.82; O 1.19 0.94 -2.87; O 1.79 0.30 2.70; Ga 1.03 -3.08 -0.51; O -2.12 -1.62 -2.26", "H's_wavenumbers_cm⁻¹": [1348, 1059, 648], "formation_energy_eV": {"r²SCAN": 2.58, "HSE06": 2.55, "DD-PBE0": 2.92, "HISS": 3.09, "HSE06, relaxed": 2.58}, "of_which_the_images'_correction_in_r²SCAN_eV": 0.1, "to_add_for_a_free_energy_eV": {"for its H, against 0.05 bar of H₂": {"100 °C": 0.31, "250 °C": 0.43}, "note": "Those two gases can't be in equilibrium together. In H₂, water sets a far lower potential for O, which wasn't calculated."}}, {"charge": "0", "starting_structures": "10, of which 5 gave electrons to the conduction band", "hydrogen_is": "H on metal", "hydrogen": [{"nearest_O_Å": 2.638, "its_metals": "Zn at 1.68 Å (3 O), In at 2.08 Å (3 O), In at 2.43 Å (5 O)", "Bader_charge_e": -0.48}], "trapped_electrons": {"of_the_highest_filled_level": "In with 3 O has 31% (and gains 0.60 e), Zn with 5 O has 8% (and gains 0.07 e)", "closest_of_those_metals": "In–Zn at 3.38 Å, against 3.56 in the perfect film"}, "from_the_chosen_site_Å": 0.46, "film's_change": {"furthest_move": "O by 2.36 Å", "move_over_0.5_Å": "2 O", "bonds_broken": "2 In–O", "bonds_made": "2 In–O, 1 Ga–O and 1 Zn–O"}, "trapped_electrons'_Kohn–Sham_level_eV": {"r²SCAN": -0.28, "HSE06": -0.85, "DD-PBE0": -1.62, "HISS": -1.44, "HSE06, relaxed": -0.79}, "formation_energy_eV": {"r²SCAN": 5.15, "HSE06": 5.01, "DD-PBE0": 5.05, "HISS": 5.42, "HSE06, relaxed": 4.99}}, {"charge": "−1", "starting_structures": "108, of which 86 gave electrons to the conduction band, 2 trapped their charge elsewhere in the film and 1 went to another place or bonding", "hydrogen_is": "H on metal", "hydrogen": [{"nearest_O_Å": 2.608, "its_metals": "Zn at 1.65 Å (2 O), In at 2.07 Å (4 O)", "Bader_charge_e": -0.47}], "trapped_electrons": {"of_the_highest_filled_level": "In with 3 O has 17% (and gains 0.68 e), Zn with 3 O has 13% (and gains 0.35 e), Zn with 2 O has 7% (and gains 0.34 e)", "closest_of_those_metals": "Zn–Zn at 2.76 Å, against 3.04 in the perfect film"}, "from_the_chosen_site_Å": 0.57, "film's_change": {"furthest_move": "O by 3.24 Å", "move_over_0.5_Å": "4 O, 1 Zn and 1 In", "bonds_broken": "3 In–O and 3 Zn–O", "bonds_made": "6 In–O, 1 Ga–O and 2 Zn–O"}, "atoms_within_3.5_Å_xyz": "H 0.00 0.00 0.00; Zn -0.87 0.83 1.12; In 1.78 -0.41 0.97; In -0.39 -0.38 -2.46; O 0.86 -2.26 0.98; O -1.68 1.23 -1.90; O 2.73 -0.58 -0.81; O -2.76 0.92 0.80; O -1.08 -0.13 2.82; In -0.53 2.88 -0.92; O 2.33 1.57 1.39; O 0.47 -2.27 -2.27; Ga 0.86 -3.07 -0.65; O 1.15 0.88 -2.98; In -3.23 -0.27 -0.82; Zn 0.91 2.91 1.48; O -2.23 -1.54 -2.19", "H's_wavenumbers_cm⁻¹": [1431, 868, 626], "trapped_electrons'_Kohn–Sham_level_eV": {"r²SCAN": -0.65, "HSE06": -1.35, "DD-PBE0": -2.13, "HISS": -1.95, "HSE06, relaxed": -1.32}, "formation_energy_eV": {"r²SCAN": 4.99, "HSE06": 4.69, "DD-PBE0": 4.37, "HISS": 4.83, "HSE06, relaxed": 4.63}, "of_which_the_images'_correction_in_r²SCAN_eV": 0.07, "to_add_for_a_free_energy_eV": {"note": "Those two gases can't be in equilibrium together. In H₂, water sets a far lower potential for O, which wasn't calculated."}}], "level_(+1/−1)_from_the_conduction_edge_eV": {"r²SCAN": 1.21, "HSE06": 1.07, "DD-PBE0": 0.72, "HISS": 0.87, "HSE06, relaxed": 1.03}, "stable_charge_at_the_conduction_edge,_before_any_hop": {"r²SCAN": "+1", "HSE06": "+1", "DD-PBE0": "+1", "HISS": "+1", "HSE06, relaxed": "+1"}, "those_methods_agree_on_it": true, "notes": ["At charge 0, in r²SCAN, the highest filled level lies over the conduction edge or within 0.6 eV of it, so in a larger cell the band may take its electrons.", "At charge −1, a start whose charge was trapped further off, and so doesn't count as this defect's, lay 0.5 eV lower in the search.", "At charge −1, the film doesn't go back once the defect is undone, but in r²SCAN stays 1.10 eV over where it began."], "note_on_the_runs": "A run of rough relaxations has up to four, with the time of all and the steps of the longest.", "run_times": ["rough r²SCAN relaxations of a search, in our DFT code, 12 runs (161 atoms): 48 to 338 s each on 8 vCPUs (AMD EPYC).", "relaxations with a learned potential, and not DFT (161 atoms): 5 s on one shared H100.", "rough r²SCAN relaxations of a search, in our DFT code, 49 runs (161 atoms): 101 to 1,987 s each on 4 vCPUs (AMD EPYC, AMD EPYC 9755, Intel Xeon).", "r²SCAN relaxation and single point, in our DFT code, 5 runs (161 atoms): 205 to 759 s each on 8 vCPUs (AMD EPYC, AMD EPYC 9755).", "single points in HSE06, DD-PBE0, HISS, with the search for lower states, in our DFT code, 2 runs (161 atoms): 37 to 44 s each on one H200.", "HSE06 relaxation and single point, in our DFT code, 2 runs (161 atoms): 26 to 28 s each on one H200.", "r²SCAN force constants by finite differences, in our DFT code, 3 runs (161 atoms): 285 to 413 s each on 8 vCPUs (AMD EPYC, AMD EPYC 9755).", "single points in HSE06, DD-PBE0, HISS, with the search for lower states, in our DFT code, 2 runs (161 atoms): 44 to 154 s each on one H100.", "HSE06 relaxation and single point, in our DFT code, 2 runs (161 atoms): 24 to 54 s each on one H100.", "the molecule O₂ in each method, in our DFT code (2 atoms): 48 s on one H200.", "the molecule H₂ in each method, in our DFT code (2 atoms): 104 s on one H200.", "rough r²SCAN relaxations of a search, in our DFT code (161 atoms): 8 s on one H200.", "r²SCAN relaxation and single point, in our DFT code (161 atoms): 17 s on one H200.", "single points in r²SCAN, HSE06, DD-PBE0, HISS, with the search for lower states, in our DFT code (161 atoms): 134 s on one H200.", "single points in HSE06, with the search for lower states, in our DFT code (161 atoms): 34 s on one H200."]}